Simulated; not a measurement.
{"formula": "MgPt9In2", "space_group": "P4/mmm", "property": "relaxed structure and formation energy", "method": {"name": "r²SCAN", "program": "our DFT code", "known_error": "On alloys and other crystals with few anions or none in our tests, it missed measured formation enthalpies by 0.05 eV per atom and volumes by 1.5% on average. Its competing phases and elements may have used any of our builds. Put on one zero, their energies agreed within 0.13 meV per atom in nine of ten, but about one magnetic run in fifty ended in another state."}, "notes": ["A learned potential took the relaxation's first steps, and DFT finished it. No distortion of lower symmetry was looked for, except any that an order of spins or orbitals brings, so the crystal may be unstable against one.", "The values with spin–orbit coupling rest on a further run, with no atom moved. All the others leave it out. In our tests on six compounds, our DFT code and VASP differed by 0.01 eV per atom on average in the coupling's effect on the formation energy.", "The hull is built from a list of measured and predicted phases of these elements, in the same method. Most of those were relaxed by a learned potential and then loosely by DFT, which in a few left the potential's cell as it was.", "In our tests the cohesive energies of 22 transition metals missed by 0.4 eV per atom on average, and a compound carries its elements' errors in proportion.", "The states at the Fermi level are averaged over about 0.1 eV.", "A label such as Pt1 counts that element's sites, in the structure's order.", "The formation energy is relative to hcp Mg, fcc Pt and tetragonal In.", "Our list of phases has no other structure of this formula, so none was compared."], "values": {"formation_energy_eV_per_atom": -0.495, "energy_above_hull_meV_per_atom": 2, "cohesive_energy_eV_per_atom": 5.3, "band_gap_eV": 0.0, "states_at_fermi_level_per_eV_per_atom": 0.77, "unenhanced_sommerfeld_coefficient_mJ_per_K2_per_mol_of_atoms": 1.81, "density_g_per_cm3": 17.56, "volume_Å3_per_atom": 15.83, "magnetic_order": "none", "formation_energy_with_spin_orbit_eV_per_atom": -0.464, "band_gap_with_spin_orbit_eV": 0.0, "states_at_fermi_level_with_spin_orbit_per_eV_per_atom": 0.77, "dimensions_of_bonding": 3, "is_polar": false, "nearest_neighbours_Å": {"Mg–Pt": 2.77, "Pt–Pt": 2.77, "Pt–In": 2.82}, "neighbours": {"Mg": "12 Pt (8 at 2.77 and 4 at 2.82 Å) [cuboctahedron]", "Pt1": "8 Pt at 2.77 Å and 4 Mg at 2.82 Å [cuboctahedron]", "Pt2": "8 Pt (4 at 2.82 and 4 at 2.84 Å) and 4 In at 2.84 Å [cuboctahedron]", "Pt3": "4 In at 2.82 Å and 8 Pt at 2.84 Å [cuboctahedron]", "Pt4": "2 Mg at 2.77 Å, 8 Pt (2 at 2.77, 4 at 2.82 and 2 at 2.84 Å) and 2 In at 2.85 Å [cuboctahedron]", "In": "12 Pt (4 at 2.82, 4 at 2.84 and 4 at 2.85 Å) [cuboctahedron]"}, "shortest_distances_of_other_pairs_Å": {"Mg–In": 3.96, "Mg–Mg": 3.98, "In–In": 3.98}, "lowest_mixture_of_other_formulas": [{"formula": "Pt3In", "space_group": "Pm-3m", "share_of_atoms": 0.667, "formation_energy_eV_per_atom": -0.433, "structure_is_from": "the Materials Project"}, {"formula": "MgPt3", "space_group": "Pm-3m", "share_of_atoms": 0.333, "formation_energy_eV_per_atom": -0.625, "structure_is_from": "the Materials Project"}], "energy_above_that_mixture_meV_per_atom": 2}, "structure": {"cell": {"a": 3.984, "c": 11.972}, "sites": [["Mg", "1a", 0, 0, 0], ["Pt", "1c", 0.5, 0.5, 0], ["Pt", "2e", 0, 0.5, 0.5], ["Pt", "2h", 0.5, 0.5, 0.3306], ["Pt", "4i", 0, 0.5, 0.161], ["In", "2g", 0, 0, 0.3308]], "relaxed_in": "r²SCAN", "before_relaxation": {"source": "a calculated one from the Alexandria database", "space_group": "P4/mmm", "cell": {"a": 4.019, "c": 12.064}, "sites": [["Mg", "1a", 0, 0, 0], ["Pt", "1c", 0.5, 0.5, 0], ["Pt", "2e", 0, 0.5, 0.5], ["Pt", "2h", 0.5, 0.5, 0.3304], ["Pt", "4i", 0, 0.5, 0.1607], ["In", "2g", 0, 0, 0.3305]]}}, "notes_on_the_results": {"notes": ["The relaxed crystal is itself among the listed phases, one from Alexandria.", "No lower state came from starting with parallel or opposed spins."]}, "run_times": {"relaxation_and_ground_state": ["The learned potential PET-MAD, first guess at the structure, which DFT may not use (12 atoms): 11 s on 4 vCPUs (AMD EPYC).", "Our DFT code, r²SCAN single point, 12 runs (12 atoms): from 14 s (50 k-points, spin-polarised) to 27 s (486 k-points) on 4 vCPUs (AMD EPYC), summing to 4.2 min.", "Our DFT code, r²SCAN single point (12 atoms, 243 k-points, spin-polarised, light settings): 18 s on 16 vCPUs (AMD EPYC).", "Our DFT code, r²SCAN relaxation (12 atoms, 196 k-points, 4 steps): 8 s on 16 vCPUs (AMD EPYC).", "Our DFT code, r²SCAN single point with band energies (12 atoms, 256 k-points, bands at 126 k-points): 12 s on 16 vCPUs (AMD EPYC).", "Our DFT code, r²SCAN single point with density of states (12 atoms, 150 k-points, 1,200-point k-mesh for the density of states): 13 s on 16 vCPUs (AMD EPYC).", "Our DFT code, r²SCAN+SOC single point with density of states (12 atoms, 150 k-points, 1,200-point k-mesh for the density of states): 32 s on 16 vCPUs (AMD EPYC).", "Together these used 39 vCPU-minutes."]}}